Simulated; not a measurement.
{"formula": "AlAsBr6", "space_group": "C2/m", "property": "band gap", "method": {"name": "HSE06, without phonons or spin–orbit coupling, but for the values that name the coupling", "program": "dft", "known_error": ""}, "notes": ["Coordinates of k are in the reciprocal axes of the conventional cell."], "caution": "The crystal's structure or ground state is in some doubt; see the notes after the results.", "structure": {"cell": {"a": 14.166, "b": 11.915, "c": 6.631, "beta": 113.87}, "sites": [["Al", "4i", 0.2015, 0, 0.3564], ["As", "4g", 0, 0.2048, 0], ["Br", "4i", 0.1506, 0, 0.9771], ["Br", "4i", 0.3738, 0, 0.5458], ["Br", "8j", 0.1097, 0.3295, 0.9317], ["Br", "8j", 0.1262, 0.1594, 0.4421]], "relaxed_in": "r²SCAN+rVV10", "starting_structure": "a guess, made by putting other elements into another crystal's structure, and relaxing or resizing it with learned potentials"}, "values": {"band_gap_eV": 3.42, "gap_type": "direct", "valence_top_at": "zone-boundary point k = (1, 0, −0.5)", "conduction_bottom_at": "zone-boundary point k = (1, 0, −0.5)", "least_direct_gap_eV": 3.42, "band_gap_with_spin_orbit_eV": 3.36}, "ground_state": {"method": "r²SCAN+rVV10", "program": "dft", "energy_above_hull_meV_per_atom": 3, "band_gap_eV": 2.78, "magnetic_order": "none"}, "notes_on_the_results": {"notes": ["The gap with spin–orbit coupling is HSE06's, less the 0.06 eV that the coupling takes from the gap in r²SCAN on this structure.", "The remaining notes are on the crystal's structure and ground state.", "Learned potentials relaxed some other structures of this formula and put them higher, and DFT didn't calculate them, so one may still be lower."]}, "run_times": {"this_property": ["HSE06 single point with band energies (16 atoms, 24 k-points, bands at 4 k-points): 26 s on 32 vCPUs (Intel Xeon).", "r²SCAN single point (16 atoms, 24 k-points): 11 s on 4 vCPUs (Intel Xeon).", "r²SCAN single point (16 atoms, 90 k-points): 10 s on 16 vCPUs (Intel Xeon).", "r²SCAN single point with band energies (16 atoms, 24 k-points, bands at 68 k-points): 15 s on 16 vCPUs (Intel Xeon).", "r²SCAN single point with band energies, 2 runs (16 atoms, 24 k-points): 16 s (bands at 18 k-points) and 16 s (bands at 15 k-points) on 4 vCPUs (Intel Xeon).", "r²SCAN+SOC single point with band energies (16 atoms, 24 k-points, with a search for the band edges over many further k-points): 18 s on 16 vCPUs (Intel Xeon).", "Together these used 28 vCPU-minutes.", "Of these, the runs added for a study of the band edges with spin–orbit coupling (methods run: r²SCAN, r²SCAN+SOC) used 14 vCPU-minutes.", "A calculation may also rest on runs that weren't added for it."]}}